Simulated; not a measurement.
{"formula": "MgCd2P2", "space_group": "P-3m1", "property": "band gap", "method": {"name": "HSE06, without phonons or spin–orbit coupling, but for the values that name the coupling", "program": "dft", "known_error": "In our tests on 27 semiconductors to which it gave under 1 eV, HSE06 missed the measured gap by 0.2 eV on average."}, "notes": ["HSE06's band edges were sought on its k-mesh, at points where the ground state's bands lie at or near their edges, and where its own levels pointed to a narrower gap. So a place that symmetry doesn't fix is usually taken from those bands, and is only rough.", "Coordinates of k are in the reciprocal axes of the conventional cell."], "structure": {"cell": {"a": 4.182, "c": 6.8}, "sites": [["Mg", "1a", 0, 0, 0], ["Cd", "2d", "1/3", "2/3", 0.3637], ["P", "2d", "1/3", "2/3", 0.7808]], "relaxed_in": "r²SCAN", "starting_structure": "a calculated one from the Open Quantum Materials Database"}, "values": {"band_gap_eV": 0.94, "gap_type": "indirect", "valence_top_at": "near k = (0.06, 0.04, 0.01)", "conduction_bottom_at": "near k = (0.43, 0, 0.33)", "least_direct_gap_eV": 1.19, "least_direct_gap_at": "Γ", "band_gap_with_spin_orbit_eV": 0.94}, "ground_state": {"method": "r²SCAN", "program": "dft", "energy_above_hull_meV_per_atom": 59, "band_gap_eV": 0.73, "magnetic_order": "none"}, "notes_on_the_results": {"notes": ["Spin–orbit coupling doesn't change the gap in r²SCAN on this structure, and so is taken not to change HSE06's."]}, "run_times": {"this_property": ["HSE06 single point with band energies (5 atoms, 196 k-points, bands at 5 k-points): 10 s on 16 vCPUs (AMD EPYC).", "r²SCAN+SOC single point with band energies (5 atoms, 196 k-points, with a search for the band edges over many further k-points): 4 s on 16 vCPUs (Intel Xeon).", "Together these used 3.7 vCPU-minutes.", "Of these, the runs added for a study of the band edges with spin–orbit coupling (methods run: r²SCAN+SOC) used 64 vCPU-seconds.", "A calculation may also rest on runs that weren't added for it."]}}